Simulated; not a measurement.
{"formula": "Cu2NiS3", "space_group": "Imm2", "property": "orbital make-up of the electronic states", "method": {"name": "r²SCAN, with Löwdin's projections of the states", "program": "our DFT code", "known_error": "In our tests on 61 crystals, our DFT code and VASP agreed within 0.05 eV on a centre and 1 point on a share nine times in ten, but another choice of orbitals often changes a share by 10 to 60% of itself, and typically moves a centre by 0.1 eV, or by 0.3 for an early metal's d and 0.7 for a metal's p."}, "notes": ["Our DFT code projects the states on free atoms' orbitals, made orthogonal by Löwdin's method, and our own script averages over energy, so counts and shares are approximate.", "A shell's centre is the mean energy of the middle 80% of its filled states, over all its element's atoms, and its marks are the means around their 10% and 90% points. Its count includes its share of the bonds, so a formally empty shell has one too.", "Energies are from the Fermi level, and states are counted down to −12 eV, or −17 for S 3p. A shell may have gaps between its marks, so its centre is a mean and needn't be a level. Weight in a distant band can pull a mark far out, and the centre too.", "Densities of states are of both spins, and are converged to about 5%, except beside narrow peaks and in dips. Those at the Fermi level are averaged over about 0.1 eV, so beside a steep edge they take in its tail.", "The rest of the states lies in shells that aren't named, such as most elements' outer s, or in no orbital, as between the atoms. Most metals' empty p shells aren't projected on, so their neighbours' counts and shares take in part of that weight.", "The remaining notes are on the crystal's structure and ground state.", "Without a U, r²SCAN can turn an insulating sulfide or selenide with moments into a metal, as r²SCAN did GaV₄S₈ in our tests, though most such metals had no gap in HSE06 either.", "r²SCAN can give a metal moments that are too large, or that the real one lacks, and can choose the wrong order."], "caution": "The crystal's structure or ground state is in some doubt; see the notes after the results.", "structure": {"cell": {"a": 3.628, "b": 10.806, "c": 5.186}, "sites": [["Cu", "4d", 0, 0.3322, 0], ["Ni", "2a", 0, 0, 0.0056], ["S", "2b", 0, 0.5, 0.7393], ["S", "4d", 0, 0.1614, 0.7553]], "relaxed_in": "r²SCAN", "starting_structure": "a calculated one from the Alexandria database"}, "values": {"filled_shells": {"Cu 3d": {"electrons_per_atom": 9.5, "centre_eV": -2.63, "lower_mark_eV": -4.4, "upper_mark_eV": -1.0}, "Ni 3d": {"electrons_per_atom": 8.5, "centre_eV": -2.59, "lower_mark_eV": -4.8, "upper_mark_eV": -0.7}, "S 3p": {"electrons_per_atom": 4.8, "centre_eV": -3.84, "lower_mark_eV": -5.7, "upper_mark_eV": -0.6}}, "states_at_the_fermi_level_per_eV_per_atom": 0.69, "mean_states_per_eV_per_atom_in_ranges_from_the_fermi_level": {"−1.5 to 0 eV": 0.95, "−0.3 to 0 eV": 0.78, "0 to 0.3 eV": 0.49, "0 to 1.5 eV": 0.44}, "shares_at_the_fermi_level_percent": {"S 3p": 50, "Cu 3d": 24, "Ni 3d": 21, "the rest": 5}, "states_at_the_fermi_level_per_eV_per_atom_of_its_element": {"Cu 3d": 0.51, "Ni 3d": 0.86, "S 3p": 0.7}}, "ground_state": {"method": "r²SCAN", "program": "our DFT code", "energy_above_hull_meV_per_atom": 22, "magnetic_order": "antiferromagnetic"}, "notes_on_the_results": {"notes": ["Within 1.5 eV of the Fermi level the density of states, per eV and atom and averaged over about 0.1 eV, is highest (1.11) at −0.75 eV. It stays above half of that from −2.93 to +0.13 eV, which reaches beyond those 1.5 eV. Within 1.5 eV of the Fermi level it is lowest (0.092) at the upper end of that range.", "The remaining notes are on the crystal's structure and ground state.", "In its magnetic order, a distortion strains the crystal by up to 0.3%, which is averaged out in the structure that is given."]}, "run_times": {"this_property": ["Our DFT code, r²SCAN single point with density of states (12 atoms, 320 k-points, 1,960-point k-mesh for the density of states, spin-polarised): 76 s on 16 vCPUs (AMD EPYC)."]}}